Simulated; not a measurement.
{"kind": "a ferroelectric domain wall in a random alloy", "material": "Al₀.₉₁₇Y₀.₀₈₃N", "phase": "wurtzite (P6₃mc), whose non-polar parent has flat hexagonal layers. That phase is assumed, and needn't be the stable one, nor switch in practice", "condition": "on its own relaxed lattice", "wall": "180° wall on (10-10), the zigzag inversion boundary IDB*", "method": "Plane-wave PAW DFT at 0 K, with no applied field and no zero-point energy, in the DFT code, whose builds are named with the runs below. The main method is r²SCAN+rVV10, on whose forces the structures were relaxed. The periodic cell has 216 sites and two walls, and is 25 Å long. It holds one random arrangement (number 3), with the guests spread evenly over the planes, and its lattice is the single domain's, relaxed in the host's shape. The wall's energy is the mean of four walls, from two cells in which the domains have changed places, so that the alloy's local preference for either domain cancels. One wall was then put at four places, 2.7 Å apart, which climbing elastic bands join, with the wall held flat, so that all the rows of atoms in one plane reverse together. A wall that moves row by row meets lower barriers. The learned potential PET-MAD proposed starts and steps. It relaxed 6 shaken copies of each single domain, 11 of each place of the wall and several starting paths for each band, and DFT tried the lowest. A copy of a single domain in which a row had reversed wasn't counted, though in a rich alloy one can be lower. The values in r²SCAN, PBEsol, LDA and HSE06 are single points on the main method's structures, stretched as each one's lattice of the pure host is, which tend to agree better than separate relaxations would. In a rich alloy the pure host's stretch leaves the other methods under stress. The DFT code's energies are on a shifted 2×2×1 k-mesh, at a cutoff of 540 eV (510 in HSE06). Its search for lower electronic states was on for each of those points, which were closed shells, without spin.", "numerical_checks": "One arrangement in a small cell is only a sample. Along one series of AlScN the wall's energy strayed from a smooth trend by up to about 20%. Barriers hold only for the cell that is named, since in AlN eight lone defects' effects on one changed by 100% of their mean size, on average, in a cell of twice the area.", "series": ["The 180° wall on (10-10), the zigzag inversion boundary IDB*, in AlN alloyed with Y, in arrangement 3, changing the share of its Al that is replaced", "The 180° wall on (10-10), the zigzag inversion boundary IDB*, in AlN with about 8% of its Al replaced, in arrangement 3, changing the guests"], "lab_check": "No measured barrier or binding energy was found, nor any directly measured wall energy, so those are unchecked. The main method met five of six marks on walls' structure and gap, which were set beforehand. At GaN's (10-10) wall one domain's Ga layers lie 7.5 pm along c from the other's N layers, against a measured 8 ± 1 (7% less), and the wall expands by 4.7 pm, against 0 ± 4, which is the miss (1.7% of the planes' spacing; Labat et al., doi:10.1021/acsnano.5b03857). That plane is lower than (11-20), as is seen. The gap there is unchanged within 0.4%, where luminescence suggests a fall of 0.55% (arXiv:1607.04036). That met its mark only barely, so small changes of a gap shouldn't be trusted. In GaN with 31% Sc, the steps between facing columns are 2% larger for the metals, and 15% smaller for N, than those imaged in a film that its authors modelled at that share (arXiv:2312.08645).", "wall_energy_mJ_per_m2": {"r²SCAN+rVV10": 234, "r²SCAN": 222, "PBEsol": 225, "LDA": 238, "HSE06": 223}, "mean_barrier_of_the_three_steps_in_both_directions_mJ_per_m2": {"r²SCAN+rVV10": 538, "r²SCAN": 536, "PBEsol": 490, "LDA": 515, "HSE06": 529}, "agreement": "The methods agree on the sign of the wall's energy, and span 7% of the largest value. The methods agree on the sign of the mean barrier to one step of the wall, and span 9% of the largest value.", "frame": "The wall lies in the xy plane, with the domain A above it and B below, and a step moves it upwards, so that B grows. From the non-polar parent, A's cations are shifted against its anions towards +x, and B's towards −x, and at a 90° wall both towards +z as well. A row is a line of atoms along x.", "steps": [{"band": 1, "cations_in_the_rows_that_reverse": {"Al": 11, "Y": 1}, "barrier_upwards_and_downwards_eV": {"r²SCAN+rVV10": [3.391, 3.485], "r²SCAN": [3.381, 3.464], "PBEsol": [3.075, 3.155], "LDA": [3.188, 3.274], "HSE06": [3.313, 3.402]}}, {"band": 2, "cations_in_the_rows_that_reverse": {"Al": 11, "Y": 1}, "barrier_upwards_and_downwards_eV": {"r²SCAN+rVV10": [3.245, 3.259], "r²SCAN": [3.224, 3.258], "PBEsol": [2.969, 2.971], "LDA": [3.085, 3.075], "HSE06": [3.179, 3.205]}}, {"band": 3, "cations_in_the_rows_that_reverse": {"Al": 11, "Y": 1}, "barrier_upwards_and_downwards_eV": {"r²SCAN+rVV10": [2.954, 2.912], "r²SCAN": [2.977, 2.919], "PBEsol": [2.732, 2.709], "LDA": [2.803, 2.789], "HSE06": [2.938, 2.89]}}], "in_r²SCAN+rVV10": {"lattice_Å": {"a": 3.162, "c": 5.035}, "shift_between_the_domains_as_a_share_of_the_pure_host's": 1.0, "wall's_area_in_the_cell_Å2": 95.5, "pure_host's_wall_energy_mJ_per_m2": 257, "bonds_and_charges": {"about": "An ion's neighbours are the counter-ions within 1.27 times the mean of its three shortest bonds.", "in_a_single_domain": {"Al": {"ions_by_number_of_neighbours": {"4": 99}, "shortest_mean_longest_bond_Å": [1.824, 1.902, 1.998], "least_and_most_Bader_charge": [2.49, 2.5]}, "N": {"least_and_most_Bader_charge": [-2.51, -2.18]}, "Y": {"ions_by_number_of_neighbours": {"4": 8, "5": 1}, "shortest_mean_longest_bond_Å": [2.133, 2.195, 2.751], "least_and_most_Bader_charge": [1.94, 1.98]}}, "within_2.9_Å_of_the_walls": {"Al": {"ions_by_number_of_neighbours": {"4": 44}, "shortest_mean_longest_bond_Å": [1.811, 1.895, 2.007], "least_and_most_Bader_charge": [2.48, 2.51]}, "N": {"least_and_most_Bader_charge": [-2.51, -2.2]}, "Y": {"ions_by_number_of_neighbours": {"4": 2, "5": 2}, "shortest_mean_longest_bond_Å": [2.124, 2.242, 2.693], "least_and_most_Bader_charge": [1.96, 1.99]}}}}, "gap_on_the_k-mesh,_which_misses_Γ,_in_a_single_domain_and_with_the_walls_eV": {"r²SCAN+rVV10": [4.74, 4.37], "HSE06": [5.57, 5.23]}, "structure_in_r²SCAN+rVV10": {"about": "The atoms within 2.9 Å of the plane where the domains were joined, in Å.", "cell": [[10.071, 0.0, 0.0], [0.0, 9.486, 0.0], [-0.104, 1.605, 24.682]], "atoms": ["Al -0.339 6.310 -1.811", "N 2.758 6.309 -1.814", "Al -0.345 -0.007 -1.903", "N 2.894 -0.283 -2.000", "Al -0.439 3.179 -1.883", "N 2.982 3.422 -1.722", "Al 4.669 6.321 -1.827", "N 7.839 6.303 -1.779", "Al 4.757 -0.118 -1.909", "N 7.798 0.008 -1.788", "Al 4.807 3.251 -1.852", "N 7.718 3.170 -1.840", "Al 2.161 7.857 -0.962", "N 0.223 7.918 -0.939", "Y 2.528 1.534 -0.861", "N 0.260 1.603 -1.217", "Al 2.176 4.802 -0.871", "N 0.226 4.718 -0.927", "Al 7.230 7.885 -0.930", "N 5.314 7.868 -0.956", "Al 7.172 1.583 -0.985", "N 5.200 1.552 -0.960", "Al 7.211 4.756 -0.941", "N 5.323 4.796 -0.955", "Al 0.295 7.873 0.998", "N 2.233 7.936 0.972", "Y -0.005 1.590 0.959", "N 2.221 1.597 1.277", "Al 0.297 4.796 1.006", "N 2.222 4.767 1.026", "Al 5.331 7.895 0.943", "N 7.252 7.884 0.976", "Al 5.368 1.593 0.977", "N 7.374 1.618 0.905", "Al 5.340 4.769 0.940", "N 7.260 4.755 0.923", "Al 2.837 9.479 1.929", "N -0.431 9.232 2.051", "Al 2.827 3.204 1.943", "N -0.410 3.426 2.019", "Al 2.831 6.347 1.850", "N -0.292 6.337 1.871", "Al 7.773 9.463 1.834", "N 4.741 9.490 1.804", "Al 7.796 3.260 1.870", "N 4.760 3.181 1.833", "Al 7.869 6.285 1.799", "N 4.716 6.333 1.808"]}, "run_times": ["r²SCAN+rVV10 relaxation of the unit cell, with starts or steps proposed by the learned potential PET-MAD, and its Berry phases (4 atoms): 26 s on 8 vCPUs (AMD EPYC).", "r²SCAN+rVV10 relaxations and elastic bands of a clean wall in the DFT code, with starts or steps proposed by the learned potential PET-MAD (36 atoms): 259 s on 8 vCPUs (AMD EPYC).", "r²SCAN+rVV10 single points, with a search for lower electronic states (36 atoms): 39 s on 8 vCPUs (AMD EPYC).", "r²SCAN+rVV10 relaxations of the alloy's two single domains, in the DFT code, with starts or steps proposed by the learned potential PET-MAD (216 atoms): 368 s on 16 vCPUs (Intel Xeon).", "r²SCAN+rVV10 relaxations of the alloy with the wall at one place, in the DFT code, with starts or steps proposed by the learned potential PET-MAD, 5 runs (216 atoms): 136 to 260 s each on 16 vCPUs (AMD EPYC).", "r²SCAN+rVV10 elastic bands of one step of the wall, in the DFT code, with starts or steps proposed by the learned potential PET-MAD, 3 runs (216 atoms): 1,477 to 2,643 s each on 16 vCPUs (AMD EPYC).", "r²SCAN+rVV10 single points, with a search for lower electronic states (216 atoms): 1,408 s on 16 vCPUs (Intel Xeon).", "r²SCAN relaxation of the unit cell, with starts or steps proposed by the learned potential PET-MAD, and its Berry phases (4 atoms): 22 s on 8 vCPUs (AMD EPYC).", "r²SCAN single points, with a search for lower electronic states (216 atoms): 818 s on 16 vCPUs (AMD EPYC).", "PBEsol relaxation of the unit cell, with starts or steps proposed by the learned potential PET-MAD, and its Berry phases (4 atoms): 20 s on 8 vCPUs (AMD EPYC).", "PBEsol single points, with a search for lower electronic states (216 atoms): 316 s on 16 vCPUs (Intel Xeon).", "LDA relaxation of the unit cell, with starts or steps proposed by the learned potential PET-MAD, and its Berry phases (4 atoms): 17 s on 8 vCPUs (AMD EPYC).", "LDA single points, with a search for lower electronic states (216 atoms): 251 s on 16 vCPUs (AMD EPYC).", "HSE06 relaxation of the unit cell, with starts or steps proposed by the learned potential PET-MAD (4 atoms): 19 s on 8 vCPUs (AMD EPYC).", "HSE06 single points, with a search for lower electronic states (216 atoms): 119 s on one H200."]}